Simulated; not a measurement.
{"formula": "Sc2NiZnC", "space_group": "P4/mmm", "property": "optical response and colour of a metal", "method": {"name": "r²SCAN", "program": "dft", "known_error": "In our tests on 21 metals, its reflectance near 633 nm missed the measured one by 4 percentage points in the median, but by 19 to 28 in copper, TiN and AuAl₂, and in an earlier test by 38 in VN."}, "notes": ["The spectrum is that of independent particles, without local fields or spin–orbit coupling. The free electrons' damping isn't calculated, but taken as 0.1 eV. The transitions between bands are smeared by 0.1 eV, and their lifetimes, which would smooth peaks and dips, are left out.", "A reflectance is a flat surface's at normal incidence, and the colour is that of its mirror reflection in daylight. They and ε are means over polarisations. The film is free-standing and has that mean ε, and the sunlight is AM1.5G. The sphere is far smaller than the wavelength, and a value for a range is a mean over photon energy.", "These are the figures of the magnetic order that is given, and can change much with that order. The plasma energy and colour can be far off if the moments are false.", "The lowest plasmon is taken as the first energy at which ε₁ rises through zero with an ε₂ under 2, or under 5 if that zero is sharp. The strongest peak of energy loss can lie far higher. Over 8 eV ε₁ often grazes zero, so the plasmon can be many eV wide, and another zero could have counted. Its energy hasn't been tested against measurement."], "caution": "The crystal's structure or ground state is in some doubt; see the notes after the results.", "structure": {"cell": {"a": 4.523, "c": 3.688}, "sites": [["Sc", "2e", 0, 0.5, 0.5], ["Ni", "1a", 0, 0, 0], ["Zn", "1c", 0.5, 0.5, 0], ["C", "1b", 0, 0, 0.5]], "relaxed_in": "r²SCAN", "starting_structure": "a calculated one from the Alexandria database"}, "values": {"unscreened_plasma_energy_of_free_electrons_eV": 3.7, "least_unscreened_plasma_energy_over_polarisations_eV": 3.49, "polarisation_of_plasmon_and_onset": "along c", "lowest_plasmon_eV": 14.25, "interband_onset_eV": null, "reflectance_percent": {"450 nm": 47, "550 nm": 49, "633 nm": 44, "650 nm": 43}, "permittivity_at_633_nm": {"ε1": 4.7, "ε2": 14}, "interband_ε2": {"0.5 eV": 59, "0.75 eV": 26, "1 eV": 14, "1.25 eV": 11, "1.5 eV": 11, "2 eV": 15, "3 eV": 10, "5 eV": 5.8}, "colour_CIELAB": {"L*": 75, "a*": -3, "b*": 1, "C*": 3}, "sunlight_absorbed_by_an_opaque_piece_percent": 47, "daylight_through_a_10_nm_film_percent": 29, "width_of_hyperbolic_range_eV": 0.0, "absorption_of_a_small_sphere_in_water_um2_per_um3": {"400 to 700 nm": 19, "700 to 1350 nm": 9.8}, "mean_interband_ε2_from_800_to_2500_nm": 20}, "ground_state": {"method": "r²SCAN", "program": "dft", "energy_above_hull_meV_per_atom": 110, "magnetic_order": "antiferromagnetic"}, "notes_on_the_results": {"notes": ["The free electrons' plasma energy is 3.70 eV (3.5 across c and 4.1 along c). The plasmon is given for light polarised along c, where the crystal conducts best. That polarisation's ε₁ first rises through zero at 1.71 eV, but with an ε₂ of 15 that is too damped to count as a plasmon. The lowest zero that is sharp, or has little loss, is the plasmon at 14.25 eV.", "Up to 8 eV, the mean ε₂ of the transitions between bands has local peaks of 16 at 2.2 eV and 7.4 at 5.8 eV. For light polarised along c, the ε₂ of the transitions between bands is already over 1 at 0.3 eV, the lowest energy that is looked at, so no onset is given. A clear window, in which it stays under 1 just above the plasmon, is looked for only where the plasmon lies under 5 eV.", "At 633 nm, depending on the polarisation, it reflects 42% across c and 47% along c, a contrast of 5 points.", "Between 0.5 and 5 eV, a small sphere of it in water absorbs with its most prominent peak at 1.35 eV, where its cross-section for each volume is 14 μm² per μm³ and ε is −2.5 + 8.8i for the polarisation that absorbs most. By 5 eV that cross-section has risen further, to 72. The sphere's plasmon needs ε₁ near −3.5 and a small ε₂.", "From 2.16 eV to 2.91 eV, ε₁ is negative for one polarisation and positive for another, and that is the widest of several such stretches. But to count as hyperbolic it has to be larger in size than ε₂ in both, and no such range is 0.05 eV wide. Within that stretch it comes nearest at 2.72 eV, where ε is 1.9 + 12i across c and −5.0 + 11i along c.", "The remaining notes are on the crystal's structure and ground state.", "Only some starts reach its moments, and DFT often gives such a metal moments that the real one lacks, so this one's may not be real."]}, "run_times": {"this_property": ["r²SCAN single point with independent-particle optics (10 atoms, 576 k-points, 144-point k-mesh for the optics, 134 bands, k·p interpolation between the k-points, spin-polarised): 2.2 min on 4 vCPUs (AMD EPYC)."]}}